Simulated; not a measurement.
{"material": "amorphous SiO₂/largely crystalline HfO₂ with an oxide layer of Ca", "family": "dipole layers between amorphous silica and largely crystalline hafnia", "design": {"dopant": "Ca", "codopant": null, "share": 50}, "added_cations_1e14_per_cm2": {"Ca": 7.26}, "method": "Learned potentials made this structure. NEP89 quenched the two films, and PET-MAD relaxed them, and then, with every mass set to 25 u, melted the middle of the stack at 5000 K, held it at 3200 K for 4.5 ps, cooled it to 1400 K in 9 ps and then to 100 K, and relaxed it. r²SCAN at 500 eV (PAW, Γ point, dipole correction) then relaxed it for up to 12 steps, towards 0.12 eV/Å. Atoms tagged 0 stayed where the potentials put them, and those tagged 2 moved as one body. The undoped stacks' and crystalline oxides' values were calculated beforehand in the DFT code, with the same PAW files. A threshold shift is the vacuum step of a blank, which is the same stack with a layer of HfO₂, less this stack's.", "check_against_measurements": "This method missed its check: for six elements, differences between mean shifts were 0.32 V off, where 0.25 was allowed and predicting no change gives 0.44. That supports a large change's direction, and not its size. The other quantities are unchecked. No measured shift was compared for Ca.", "limits": "There is no silicon channel, gate metal or fixed charge, and the layer was put at the interface by hand. The potentials have no explicit long-range electrostatics. PET-MAD's energies favour large dipoles more than r²SCAN's do, so it probably exaggerates differences between layers. The slab's free faces can set its gap. The melt's height is fixed by an assumed volume for each oxide, which the added thickness mostly repeats.", "note": "This is one small glass. Its step scatters from glass to glass by 0.6 to 1.2 V, depending on the layer, so only the mean of many is a prediction. A state's shares are as the DFT code divides it among the atoms, and another division would give other shares.", "zero_of_the_shifts": "The blank only adds HfO₂ to HfO₂, which should shift nothing, yet its vacuum step lies 0.26 ± 0.05 V from that of the stack with no layer, for an unknown cause. So the zero of these shifts is unsure by about that much, and those from the blank were mostly more negative than the measured ones.", "threshold_shift_of_all_cells_V": {"mean": -0.842, "standard_error": 0.079, "cells": 128, "mean_from_the_stack_with_no_layer": -0.578}, "r2SCAN": {"vacuum_step_hafnia_less_silica_eV": -1.044, "slab_gap_eV": 4.115, "highest_filled_state_shares": {"O": 0.94, "Si": 0.01, "Hf": 0.02, "Ca": 0.03}, "lowest_empty_state_shares": {"O": 0.41, "Si": 0.0, "Hf": 0.57, "Ca": 0.02}, "threshold_shift_V": -0.797, "largest_force_left_eV_per_angstrom": 0.117, "dopants": {"Ca": {"effective_coordination_number": 4.83, "oxygen_bond_angstrom": 2.332, "share_of_its_oxygens_on_Si": 0.52, "share_of_its_oxygens_on_Hf": 0.73}}, "Si_O_Si_bridges": 40, "oxygens_on_one_Si": 16, "O_O_bonds": 0}, "structure_from_the_learned_potentials": {"cell_angstrom": [10.5, 10.5, 29.0], "elements": "O Si O Si O O Si Si O Si O Si O O O O Si O O O O Si Si O O O Si O O O O O Si O O O O Si O O O O Si O O Si Si Si O O O Si O O Si O O O O O O Si Si O O O O O Si Si Si Si O Hf O O Hf O O O Hf Hf O O O Hf O Hf O Hf O O Hf O O O O Hf O O O O O Hf Hf O O Hf Hf O O Hf Hf O Hf O O Hf O O O O O O O O Hf O Hf O Hf O O O O O O Hf O O O Hf Hf Hf O O Ca O Ca O O O Ca Ca Ca O Ca Ca Ca O", "tags": "0011100001111100010101111001100101010111011010111111001101100000000000111122222221121211112122221211111121212222222221211112222111221212111121111111111111111111", "positions_angstrom": [[10.264, 2.8, 5.629], [2.263, 7.018, 7.173], [3.966, 3.912, 10.761], [7.724, 9.488, 18.805], [4.121, 8.005, 10.772], [3.798, 2.827, 8.418], [10.419, 5.594, 7.669], [8.931, 3.667, 6.138], [3.517, 6.931, 6.17], [5.267, 8.551, 11.745], [5.788, 9.993, 11.145], [4.029, 2.473, 10.009], [7.384, 5.161, 12.6], [7.87, 0.42, 9.857], [2.628, 7.058, 8.754], [5.298, 7.05, 7.994], [6.586, 6.3, 8.586], [9.193, 9.962, 18.143], [7.691, 7.498, 8.651], [8.769, 6.508, 10.829], [1.378, 5.684, 6.99], [8.938, 1.067, 10.906], [3.591, 9.053, 14.426], [6.366, 9.917, 17.786], [9.249, 2.522, 10.191], [4.754, 1.205, 6.477], [3.985, 2.627, 6.814], [5.586, 1.85, 10.105], [0.759, 5.057, 14.871], [5.816, 10.239, 8.447], [1.142, 0.468, 6.259], [3.04, 0.112, 14.294], [9.658, 3.0, 8.699], [6.089, 2.898, 13.748], [2.437, 2.69, 6.265], [2.294, 3.967, 12.827], [10.167, 6.987, 8.445], [7.253, 6.188, 11.404], [2.436, 6.044, 11.175], [6.632, 10.194, 15.206], [7.506, 3.908, 5.351], [10.492, 0.367, 10.995], [6.252, 0.394, 9.842], [3.308, 9.922, 7.569], [4.664, 1.233, 16.505], [5.055, 7.336, 6.407], [0.472, 9.549, 10.101], [9.046, 7.424, 9.522], [6.417, 5.701, 10.08], [4.395, 8.917, 15.896], [9.53, 8.846, 10.036], [3.318, 4.864, 11.898], [1.452, 8.335, 6.665], [1.031, 9.946, 8.666], [2.674, 7.406, 10.346], [3.042, 1.458, 10.731], [5.306, 8.948, 6.183], [1.567, 8.556, 10.774], [6.561, 7.605, 11.854], [5.923, 6.235, 5.541], [10.247, 4.506, 8.851], [1.723, 9.815, 7.244], [6.281, 4.722, 6.113], [6.855, 5.044, 7.602], [4.933, 3.802, 6.185], [8.547, 2.899, 7.52], [9.44, 5.187, 6.447], [0.447, 2.175, 8.114], [0.943, 2.064, 6.544], [4.836, 10.209, 7.142], [1.201, 3.729, 14.078], [6.143, 0.611, 16.488], [4.031, 10.246, 19.932], [2.47, 1.018, 16.072], [0.711, 6.399, 23.585], [0.706, 8.841, 23.647], [9.46, 2.453, 23.224], [2.457, 6.448, 21.627], [4.206, 6.398, 23.584], [2.458, 1.201, 21.643], [2.457, 7.694, 23.216], [2.218, 6.571, 19.381], [4.494, 5.492, 12.779], [9.457, 9.173, 21.834], [2.277, 5.2, 17.873], [5.96, 2.453, 23.224], [4.359, 2.395, 19.383], [6.076, 3.286, 19.784], [2.508, 7.934, 14.292], [4.193, 8.987, 18.267], [5.954, 6.452, 21.626], [0.749, 2.485, 19.821], [0.71, 5.036, 22.108], [2.458, 3.919, 21.827], [7.708, 8.841, 23.649], [0.708, 3.598, 23.643], [0.554, 7.705, 19.206], [9.458, 7.697, 23.217], [7.799, 0.012, 20.033], [6.682, 6.558, 14.849], [2.694, 10.441, 17.91], [4.363, 4.89, 15.535], [6.274, 4.029, 17.922], [0.896, 9.351, 18.107], [4.208, 10.288, 22.125], [0.788, 10.466, 19.785], [9.46, 6.449, 21.63], [0.745, 3.827, 18.306], [7.709, 10.289, 22.127], [5.959, 3.924, 21.829], [7.709, 1.156, 23.602], [2.458, 2.451, 23.225], [0.708, 10.288, 22.125], [9.462, 3.919, 21.825], [7.711, 5.035, 22.106], [0.711, 1.154, 23.601], [4.206, 8.839, 23.645], [9.521, 1.346, 19.481], [4.209, 1.153, 23.6], [0.772, 5.15, 19.946], [9.554, 4.908, 17.644], [7.525, 7.97, 19.279], [9.844, 2.296, 17.656], [5.959, 9.177, 21.837], [7.712, 3.598, 23.639], [5.958, 1.205, 21.643], [5.957, 7.695, 23.216], [8.003, 4.128, 15.394], [8.108, 3.448, 17.229], [5.572, 7.351, 17.637], [4.208, 5.035, 22.108], [2.457, 9.174, 21.834], [7.375, 5.167, 20.013], [9.459, 1.2, 21.644], [2.488, 7.966, 17.739], [7.706, 6.401, 23.58], [2.213, 2.416, 17.691], [2.675, 1.335, 19.51], [4.096, 7.575, 19.707], [7.918, 2.57, 19.414], [4.207, 3.596, 23.641], [5.76, 4.802, 14.171], [6.456, 8.094, 15.932], [5.874, 6.502, 19.493], [0.066, 2.829, 13.369], [7.412, 1.568, 16.687], [9.098, 6.056, 15.371], [4.796, 8.995, 13.246], [9.278, 6.397, 19.399], [4.571, 4.994, 19.925], [8.248, 1.158, 12.342], [0.782, 10.343, 16.272], [9.043, 10.428, 15.881], [4.099, 3.699, 17.322], [6.017, 0.838, 13.154], [2.004, 2.616, 15.012], [8.367, 3.246, 13.234], [1.753, 1.416, 12.445], [2.618, 6.275, 15.709], [8.416, 8.199, 16.19]]}, "structure_after_r2SCAN": {"cell_angstrom": [10.5, 10.5, 29.0], "elements": "O Si O Si O O Si Si O Si O Si O O O O Si O O O O Si Si O O O Si O O O O O Si O O O O Si O O O O Si O O Si Si Si O O O Si O O Si O O O O O O Si Si O O O O O Si Si Si Si O Hf O O Hf O O O Hf Hf O O O Hf O Hf O Hf O O Hf O O O O Hf O O O O O Hf Hf O O Hf Hf O O Hf Hf O Hf O O Hf O O O O O O O O Hf O Hf O Hf O O O O O O Hf O O O Hf Hf Hf O O Ca O Ca O O O Ca Ca Ca O Ca Ca Ca O", "tags": "0011100001111100010101111001100101010111011010111111001101100000000000111122222221121211112122221211111121212222222221211112222111221212111121111111111111111111", "positions_angstrom": [[10.264, 2.8, 5.629], [2.263, 7.018, 7.173], [4.084, 3.995, 10.678], [7.896, 9.735, 18.533], [4.175, 8.095, 10.691], [3.798, 2.827, 8.418], [10.419, 5.594, 7.669], [8.931, 3.667, 6.138], [3.517, 6.931, 6.17], [5.344, 8.615, 11.65], [5.85, 10.068, 11.085], [4.14, 2.532, 9.988], [7.454, 5.217, 12.548], [7.939, 0.441, 9.789], [2.628, 7.058, 8.754], [5.298, 7.05, 7.994], [6.586, 6.3, 8.586], [9.353, 10.188, 17.847], [7.691, 7.498, 8.651], [8.806, 6.498, 10.784], [1.378, 5.684, 6.99], [8.965, 1.078, 10.89], [3.678, 9.257, 14.28], [6.542, 10.171, 17.541], [9.266, 2.544, 10.198], [4.754, 1.205, 6.477], [3.985, 2.627, 6.814], [5.705, 1.927, 10.033], [0.826, 5.239, 14.645], [5.816, 10.239, 8.447], [1.142, 0.468, 6.259], [3.246, 0.345, 14.077], [9.658, 3.0, 8.699], [6.119, 3.011, 13.678], [2.437, 2.69, 6.265], [2.385, 4.037, 12.683], [10.167, 6.987, 8.445], [7.286, 6.225, 11.351], [2.51, 6.116, 11.152], [6.726, 10.426, 14.966], [7.506, 3.908, 5.351], [10.52, 0.39, 10.985], [6.322, 0.448, 9.787], [3.308, 9.922, 7.569], [4.831, 1.47, 16.32], [5.055, 7.336, 6.407], [0.488, 9.559, 10.106], [9.056, 7.444, 9.505], [6.425, 5.696, 10.069], [4.486, 9.172, 15.731], [9.55, 8.851, 10.05], [3.435, 4.946, 11.815], [1.452, 8.335, 6.665], [1.031, 9.946, 8.666], [2.724, 7.47, 10.322], [3.22, 1.51, 10.774], [5.306, 8.948, 6.183], [1.604, 8.593, 10.771], [6.64, 7.674, 11.739], [5.923, 6.235, 5.541], [10.247, 4.506, 8.851], [1.723, 9.815, 7.244], [6.281, 4.722, 6.113], [6.855, 5.044, 7.602], [4.933, 3.802, 6.185], [8.547, 2.899, 7.52], [9.44, 5.187, 6.447], [0.447, 2.175, 8.114], [0.943, 2.064, 6.544], [4.836, 10.209, 7.142], [1.242, 3.883, 13.89], [6.316, 0.861, 16.256], [4.192, 10.514, 19.681], [2.634, 1.247, 15.88], [0.878, 6.676, 23.324], [0.872, 9.118, 23.385], [9.627, 2.73, 22.962], [2.623, 6.725, 21.365], [4.373, 6.675, 23.322], [2.624, 1.477, 21.381], [2.623, 7.971, 22.954], [2.375, 6.83, 19.122], [4.609, 5.594, 12.679], [9.624, 9.45, 21.572], [2.4, 5.458, 17.623], [6.126, 2.73, 22.963], [4.5, 2.652, 19.189], [6.235, 3.516, 19.563], [2.528, 8.206, 14.157], [4.345, 9.242, 18.025], [6.121, 6.729, 21.364], [0.892, 2.756, 19.593], [0.877, 5.312, 21.847], [2.624, 4.195, 21.566], [7.875, 9.118, 23.387], [0.875, 3.874, 23.381], [0.697, 7.96, 18.956], [9.624, 7.973, 22.955], [7.986, 0.253, 19.767], [6.763, 6.763, 14.648], [2.822, 10.686, 17.691], [4.432, 5.108, 15.394], [6.412, 4.242, 17.697], [1.039, 9.599, 17.858], [4.374, 10.564, 21.863], [0.929, 10.724, 19.537], [9.627, 6.725, 21.368], [0.883, 4.079, 18.069], [7.876, 10.566, 21.865], [6.126, 4.2, 21.568], [7.876, 1.432, 23.34], [2.625, 2.727, 22.963], [0.874, 10.564, 21.864], [9.628, 4.196, 21.564], [7.878, 5.312, 21.844], [0.878, 1.43, 23.34], [4.373, 9.116, 23.383], [9.692, 1.596, 19.228], [4.376, 1.43, 23.338], [0.921, 5.418, 19.69], [9.684, 5.151, 17.382], [7.691, 8.219, 19.018], [10.01, 2.548, 17.421], [6.126, 9.454, 21.576], [7.878, 3.874, 23.378], [6.125, 1.481, 21.381], [6.124, 7.972, 22.954], [8.006, 4.368, 15.205], [8.246, 3.671, 17.03], [5.739, 7.606, 17.385], [4.374, 5.311, 21.846], [2.624, 9.45, 21.572], [7.538, 5.418, 19.753], [9.626, 1.476, 21.382], [2.636, 8.215, 17.512], [7.873, 6.677, 23.318], [2.366, 2.664, 17.474], [2.824, 1.591, 19.274], [4.263, 7.826, 19.456], [8.072, 2.806, 19.161], [4.374, 3.873, 23.379], [5.884, 4.931, 14.112], [6.563, 8.338, 15.666], [6.035, 6.754, 19.231], [0.098, 2.981, 13.2], [7.617, 1.786, 16.415], [9.166, 6.27, 15.126], [4.906, 9.039, 13.164], [9.434, 6.648, 19.139], [4.733, 5.248, 19.666], [8.26, 1.162, 12.314], [0.942, 10.579, 16.011], [9.196, 10.611, 15.543], [4.222, 3.979, 17.199], [5.869, 0.999, 13.016], [2.029, 2.775, 14.827], [8.386, 3.284, 13.146], [1.814, 1.523, 12.377], [2.676, 6.457, 15.472], [8.528, 8.43, 15.888]]}, "run_times": ["melt and quench of 2 cells with the learned potential PET-MAD, 64 runs (160 atoms): 2,224 to 5,007 s each on 4 vCPUs (AMD EPYC, Intel Xeon).", "r²SCAN relaxation, 128 runs (160 atoms): 94 to 841 s each on 16 vCPUs (AMD EPYC, Intel Xeon).", "HSE06 single point, 4 runs (160 atoms): 440 to 697 s each on 16 vCPUs (AMD EPYC, Intel Xeon)."]}